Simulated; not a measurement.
{"property": "formation energy and charge levels of a defect in a 2D semiconductor or insulator", "host": "monolayer MoS₂ (2H) under 2% biaxial tension", "formula": "MoS2", "defect": "Ru on a site of Mo", "symbol": "Ru_Mo", "series": ["Atoms on a site of Mo, in monolayer MoS₂ under 2% biaxial tension, with what is put in changing", "Ru_Mo in monolayer MoS₂, with the biaxial strain changing"], "method": "Plane-wave PAW DFT in our DFT code, on a free-standing monolayer that repeats only in its plane, with no symmetry and no vibrations. r²SCAN+rVV10 made 82 rough relaxations in a cell of 48 sites at one k-point, from different sites, remade bonds, random moves and net spins, and from the lowest neutral shapes among 120 relaxations in a learned potential. The search had no starts from the learned potential PET-MAD. In 3,051 other cases its starts gave a neutral form over 0.1 eV (4% of a typical gap) below the other first starts' in 1.0%, and such a form of another defect in 2.4%. That test covered only neutral states. r²SCAN+rVV10 relaxed the lowest few at each charge in the main cell of 108 sites at Γ, and HSE06, which has no dispersion here, relaxed the lowest few of those, and each charge's shape at the next. r²SCAN+rVV10 also tried HSE06's lowest. rev-vdW-DF2 relaxed only r²SCAN+rVV10's lowest, or failing that HSE06's. Each of these three functionals has its own lattice, which is strained and held. Forces were brought under 0.025 eV/Å. The charges from −2 to +2 were tried. The screened hybrid is a single point on HSE06's structure. It is r²SCAN with a share of exact exchange that follows the sheet's calculated screening, from 6% at short range to 100% at long range. Spin–orbit coupling is only in the values that name it, which are single points with any moment along the normal. Each listed charge's lowest state in the main cell was tested by our DFT code's search for lower electronic states. A charged cell is corrected to a lone defect by our own form of the dielectric-slab correction (after Komsa and others, Phys. Rev. X 4, 031044), with r²SCAN+rVV10's static polarisabilities and the far atoms' potentials.", "lab_check_and_known_error": "This kind missed its lab check for levels, sites and ionisation energies, and passed it for the type of doping. The levels were measured by tunnelling in Mo and W dichalcogenides on substrates, while these sheets are free, and are themselves uncertain by 0.1 to 0.35 eV. With spin–orbit shifts added, HSE06's one-electron levels missed 21 measured depths by 0.30 eV on average (14% of the gap, against a mark of 10%), mostly by being shallower, and ordered 87% of clearly different pairs rightly. Its charge transition levels missed 12 by 0.29 eV (15%), the screened hybrid's by 0.27 (14%), and both ordered only 55% rightly. HSE06 had the measured type of doping in 24 of 26 cases, and the site, shape or spin in 10 of 14, some of them measured on thicker crystals, and two hosts' ionisation energies missed by 3% on average. Before doubtful measurements were set aside those were 25 of 29, 10 of 15 and, for three hosts, 6%. No formation energy was checked against a measurement. In r²SCAN+rVV10, and mostly in Mo and W dichalcogenides, a cell about twice as large moved formation energies and levels by 0.02 eV on average (under 1% of the mean energy or gap), though a shallow carrier's can move by 0.2. In that functional VASP repeated 49 formation energies to 0.02 eV on average (0.7% of their mean size), and 99 levels to under 0.01 eV (0.3% of the gap). In 59 cases from across this kind, a search with three times the starts found an HSE06 state that was over 0.1 eV lower (4% of a typical gap) at 10 of 195 charges, by up to 0.85 eV, though at none in a Mo or W dichalcogenide.", "definitions": "A defect counts as named while its guests stay near their sites and no other atom leaves its own by most of a bond. Other defects of the same atoms, such as swaps, weren't searched in full. Charge transition levels are thermodynamic, between the lowest shapes and spins found at each charge, and include the weakly screened energy of charging a sheet in vacuum. Of the band gaps, only the screened hybrid's and G₀W₀'s have that energy too, so a level just beyond another method's edge (a negative depth) can be inside a free sheet's gap. The screened hybrid's depths can be a few tenths of an eV too large, as its gap is mostly wider than G₀W₀'s and lacks spin–orbit coupling. A substrate or a dielectric would narrow the gap, and make donors and acceptors shallower. A carrier spreads over the cell if its mean weight on the outer half of the atoms is over 60% of that on all. A charge that is only such a carrier isn't counted, and a method that doesn't hold a charge has no value for its levels. A defect that is positive at mid-gap acts as a donor, and one that is negative as an acceptor, while a neutral one may still be a deep trap. There two charges are given where a level lies within 0.1 eV, and a neutral defect's spread carrier counts as given up. The screening length is 2π times the in-plane polarisability. One-electron levels are Kohn–Sham eigenvalues above that method's valence band, aligned by the far atoms with no charge correction. They're among the ten bands on either side of the last filled one, less those that spread over the cell. Without spin or spin–orbit coupling each holds two electrons. HSE06's solid reservoirs have r²SCAN+rVV10's cells, which are scaled to its own minimum unless they hold layers, chains or molecules. In a limit that is rich in one of the host's elements, the monolayer sets the other's, and no further compound is considered. A method in which the monolayer is unstable against its elements has no such limits. Heights count from the bent sheet, and nearest atoms are in Å from the defect's middle, with z along the normal. Moments are Hirshfeld's. A small v is a vacancy.", "notes": ["HSE06 suits metals poorly, so its formation energies that rest on metallic Ru are less sure, though the levels don't rest on that. In HSE06, r²SCAN+rVV10 and rev-vdW-DF2 that metal has a cohesion of about 5.3, 6.7 and 7.2 eV an atom.", "Ru_Mo(-1) has opposed moments in HSE06, which favours them, so it may be a broken-symmetry stand-in for the true spin state. Its largest moment is 0.5 μB there, and 0.4 in r²SCAN+rVV10.", "In HSE06 the level to the charge -2 lies well inside the conduction band, and isn't listed.", "In the screened hybrid the charge +2 is stable over less than 0.15 eV, which is within the method's error.", "In HSE06 the charge -1 is stable over less than 0.15 eV, which is within the method's error."], "host_values": {"lattice_constants_Å": {"HSE06": [3.213], "r²SCAN+rVV10": [3.236], "rev-vdW-DF2": [3.233]}, "bonds_in_HSE06_Å": {"Mo–S": [2.4]}, "band_gap_eV": {"HSE06": 1.75, "screened hybrid": 2.24, "r²SCAN+rVV10": 1.29, "rev-vdW-DF2": 1.31, "r²SCAN+rVV10 with spin–orbit coupling": 1.29}, "valence_band_from_the_vacuum_eV": {"HSE06": -6.28, "screened hybrid": -6.51, "r²SCAN+rVV10": -6.02, "rev-vdW-DF2": -6.06, "r²SCAN+rVV10 with spin–orbit coupling": -6.01}, "static_screening_length_in_r²SCAN+rVV10_Å": 43.9, "formation_energy_eV_per_formula_unit": {"HSE06": -2.88, "r²SCAN+rVV10": -2.74, "rev-vdW-DF2": -2.64}}, "formation_energy_when_neutral_eV": {"from hcp Ru and bcc Mo": {"HSE06": 2.71, "r²SCAN+rVV10": 2.91, "rev-vdW-DF2": 2.84}, "on the two limits": "They are lower bounds, since a guest's own compounds with the host's elements may form first, which can raise them by several eV.", "Mo-rich, with Ru from hcp Ru": {"HSE06": 2.71, "r²SCAN+rVV10": 2.91, "rev-vdW-DF2": 2.84}, "S-rich, with Ru from hcp Ru": {"HSE06": -0.17, "r²SCAN+rVV10": 0.17, "rev-vdW-DF2": 0.2}}, "charge_with_the_Fermi_level_at_mid_gap": {"HSE06": "0", "screened hybrid": "0", "r²SCAN+rVV10": "0", "rev-vdW-DF2": "0"}, "charges_stable_within_the_gap": {"HSE06": [1, 0, -1], "screened hybrid": [2, 1, 0, -1]}, "charge_transition_levels": [{"transition": "(+2/+1)", "from_the_vacuum_eV": {"HSE06": -6.51, "screened hybrid": -6.46, "r²SCAN+rVV10": -6.47, "rev-vdW-DF2": -6.43, "r²SCAN+rVV10 with spin–orbit coupling": -6.47}, "above_the_valence_band_eV": {"HSE06": -0.23, "screened hybrid": 0.05, "r²SCAN+rVV10": -0.45, "rev-vdW-DF2": -0.38, "r²SCAN+rVV10 with spin–orbit coupling": -0.46}, "below_the_conduction_band_eV": {"HSE06": 1.98, "screened hybrid": 2.19, "r²SCAN+rVV10": 1.74, "rev-vdW-DF2": 1.69, "r²SCAN+rVV10 with spin–orbit coupling": 1.74}}, {"transition": "(+1/0)", "from_the_vacuum_eV": {"HSE06": -5.62, "screened hybrid": -5.55, "r²SCAN+rVV10": -5.56, "rev-vdW-DF2": -5.64, "r²SCAN+rVV10 with spin–orbit coupling": -5.56}, "above_the_valence_band_eV": {"HSE06": 0.66, "screened hybrid": 0.96, "r²SCAN+rVV10": 0.45, "rev-vdW-DF2": 0.42, "r²SCAN+rVV10 with spin–orbit coupling": 0.45}, "below_the_conduction_band_eV": {"HSE06": 1.1, "screened hybrid": 1.28, "r²SCAN+rVV10": 0.84, "rev-vdW-DF2": 0.89, "r²SCAN+rVV10 with spin–orbit coupling": 0.84}}, {"transition": "(0/-1)", "from_the_vacuum_eV": {"HSE06": -4.53, "screened hybrid": -4.5, "r²SCAN+rVV10": -4.58, "rev-vdW-DF2": -4.56, "r²SCAN+rVV10 with spin–orbit coupling": -4.58}, "above_the_valence_band_eV": {"HSE06": 1.75, "screened hybrid": 2.01, "r²SCAN+rVV10": 1.44, "rev-vdW-DF2": 1.5, "r²SCAN+rVV10 with spin–orbit coupling": 1.43}, "below_the_conduction_band_eV": {"HSE06": 0.0, "screened hybrid": 0.23, "r²SCAN+rVV10": -0.14, "rev-vdW-DF2": -0.19, "r²SCAN+rVV10 with spin–orbit coupling": -0.14}}], "agreement_of_the_methods": "HSE06, r²SCAN+rVV10 and rev-vdW-DF2 agree on the sign of the formation energy from the elements, and span 0.20 eV, or 7% of the largest. HSE06, screened hybrid, r²SCAN+rVV10 and rev-vdW-DF2 agree on its charge at mid-gap. From the vacuum, the 4 functionals' (+2/+1) levels span 0.08 eV, or 5% of HSE06's gap. From the vacuum, the 4 functionals' (+1/0) levels span 0.09 eV, or 5% of HSE06's gap. From the vacuum, the 4 functionals' (0/-1) levels span 0.08 eV, or 5% of HSE06's gap.", "states": [{"charge": 2, "method": "HSE06", "net_spin_μB": 0, "structure": "One Ru lies on a site of Mo, with 6 S at 2.38 Å and 6 Mo at 3.21 Å.", "Bader_charges_e": ["Ru +0.56"], "one_electron_levels_in_the_gap_eV": {"HSE06": ["1.16: empty, 62% on Mo, 24% on S, 13% on Ru", "1.32 (×2): empty, 41% on Mo, 35% on S, 24% on Ru"], "r²SCAN+rVV10 with spin–orbit coupling": ["0.67 (×2): empty", "0.74 (×2): empty", "0.83 (×2): empty"]}, "charge_correction_eV": 2.89, "nearest_atoms": ["Ru 0.00 0.00 0.00", "S -1.60 -0.92 1.50", "S 0.00 1.84 1.51", "S 0.00 1.84 -1.50", "S 1.59 -0.92 1.51", "S 1.59 -0.92 -1.50", "S -1.59 -0.92 -1.51", "Mo -1.60 2.79 0.00", "Mo -1.61 -2.78 0.00", "Mo 1.61 -2.78 0.00", "Mo 3.21 -0.01 0.00", "Mo 1.60 2.79 0.00", "Mo -3.22 -0.01 0.00"]}, {"charge": 1, "method": "HSE06", "net_spin_μB": 1, "structure": "One Ru lies 0.16 Å sideways from a site of Mo, with 6 S at 2.34 (×2) and 2.39 (×4) Å and 6 Mo at 3.10 (×2), 3.19 (×2) and 3.41 (×2) Å.", "largest_moments_μB": ["Mo 0.35", "Mo 0.35", "Ru 0.25"], "Bader_charges_e": ["Ru +0.59"], "one_electron_levels_in_the_gap_eV": {"HSE06": ["0.28: up, filled, 51% on Mo, 33% on S, 16% on Ru", "1.46: up, empty, 58% on Mo, 26% on S, 16% on Ru", "1.59: up, empty, 67% on Mo, 25% on S, 8% on Ru", "1.40: down, empty, 65% on Mo, 23% on S, 11% on Ru", "1.57: down, empty, 45% on Mo, 31% on S, 24% on Ru"], "r²SCAN+rVV10 with spin–orbit coupling": ["0.37: filled", "0.92 (×2): empty", "1.01: empty", "1.09: empty", "1.18: empty", "1.27: empty"]}, "charge_correction_eV": 0.73, "nearest_atoms": ["Ru 0.00 0.00 0.00", "S 0.17 1.87 1.48", "S 1.70 -0.79 1.48", "S 0.17 1.87 -1.48", "S 1.70 -0.79 -1.48", "S -1.53 -0.88 1.53", "S -1.53 -0.88 -1.53", "Mo -3.10 0.05 0.00", "Mo -1.51 -2.71 0.00", "Mo -1.45 2.84 0.00", "Mo 1.74 -2.68 0.00", "Mo 3.40 0.11 0.00", "Mo 1.80 2.89 0.00"]}, {"charge": 0, "method": "HSE06", "net_spin_μB": 0, "structure": "One Ru lies 0.29 Å sideways from a site of Mo, with 6 S at 2.31 (×2) and 2.39 (×4) Å and 6 Mo at 3.01 (×2), 3.18 (×2) and 3.56 (×2) Å.", "Bader_charges_e": ["Ru +0.58"], "one_electron_levels_in_the_gap_eV": {"HSE06": ["0.53: filled, 57% on Mo, 30% on S, 13% on Ru", "1.64: empty, 64% on Mo, 24% on S, 13% on Ru"], "r²SCAN+rVV10 with spin–orbit coupling": ["0.61 (×2): filled", "1.13 (×2): empty"]}, "nearest_atoms": ["Ru 0.00 0.00 0.00", "S 0.32 1.88 1.44", "S 0.32 1.88 -1.44", "S 1.79 -0.67 1.44", "S 1.79 -0.67 -1.45", "S -1.48 -0.86 1.56", "S -1.48 -0.86 -1.56", "Mo -3.01 0.10 0.00", "Mo -1.42 -2.66 0.00", "Mo 1.84 -2.59 0.00", "Mo -1.32 2.89 0.00", "Mo 1.98 2.96 0.00", "Mo 3.55 0.24 0.00"], "next_states_found": [{"higher_by_eV": {"HSE06": 0.15}, "net_spin_μB": 2, "structure": "One Ru lies 0.16 Å sideways from a site of Mo, with 6 S at 2.36 (×4) and 2.40 (×2) Å and 6 Mo at 3.10 (×2), 3.28 (×2) and 3.38 (×2) Å."}, {"higher_by_eV": {"HSE06": 0.2}, "net_spin_μB": 0, "structure": "One Ru lies 0.16 Å sideways from a site of Mo, with 6 S at 2.36 (×4) and 2.40 (×2) Å and 6 Mo at 3.10 (×2), 3.27 (×2) and 3.39 (×2) Å. Its moments are opposed (a broken-symmetry state), so this isn't a true gap between multiplets."}]}, {"charge": -1, "method": "HSE06", "net_spin_μB": 1, "structure": "One Ru lies 0.29 Å sideways from a site of Mo, with 6 S at 2.33 (×2), 2.38 (×2) and 2.40 (×2) Å and 6 Mo at 2.99, 3.08, 3.13, 3.35, 3.52 and 3.57 Å.", "largest_moments_μB": ["Mo 0.53", "Mo -0.36", "Mo 0.34", "Ru 0.29", "Mo -0.09", "Mo 0.05"], "Bader_charges_e": ["Ru +0.62"], "one_electron_levels_in_the_gap_eV": {"HSE06": ["0.68: up, filled, 54% on Mo, 31% on S, 15% on Ru", "1.02: up, filled, 55% on Mo, 28% on S, 16% on Ru", "0.72: down, filled, 55% on Mo, 29% on S, 16% on Ru"], "r²SCAN+rVV10 with spin–orbit coupling": ["0.76: filled", "0.81: filled", "1.01: filled"]}, "charge_correction_eV": 0.71, "nearest_atoms": ["Ru 0.00 0.00 0.00", "S 1.78 -0.78 1.42", "S 1.78 -0.78 -1.42", "S 0.33 1.85 1.46", "S 0.33 1.85 -1.46", "S -1.45 -0.94 1.56", "S -1.45 -0.94 -1.56", "Mo -2.99 0.03 0.00", "Mo -1.40 -2.75 0.00", "Mo -1.31 2.84 0.00", "Mo 1.92 -2.75 0.00", "Mo 3.57 0.11 0.00", "Mo 1.98 2.91 0.00"], "next_states_found": [{"higher_by_eV": {"HSE06": 0.21}, "net_spin_μB": 3, "structure": "One Ru lies 0.18 Å sideways from a site of Mo, with 6 S at 2.34 (×2) and 2.39 (×4) Å and 6 Mo at 3.09 (×2), 3.26 (×2) and 3.47 (×2) Å."}]}], "lowest_neutral_shapes_of_the_search": [{"method": "r²SCAN+rVV10, roughly, in the small cell", "above_the_lowest_eV": 0.0, "net_spin_μB": 0, "structure": "One Ru lies 0.26 Å sideways from a site of Mo, with 6 S at 2.33 (×2) and 2.41 (×4) Å and 6 Mo at 3.05 (×2), 3.21 (×2) and 3.56 (×2) Å."}, {"method": "r²SCAN+rVV10, roughly, in the small cell", "above_the_lowest_eV": 0.57, "net_spin_μB": 0, "structure": "One Ru lies 0.24 Å along the normal and 0.20 Å sideways from a site of Mo, with 5 S at 2.31 (×2), 2.34 and 2.39 (×2) Å and 6 Mo at 3.09 (×2), 3.25 (×2) and 3.42 (×2) Å. From it, that site's other neighbours are 1 S at 3.14 Å."}, {"method": "r²SCAN+rVV10, roughly, in the small cell", "above_the_lowest_eV": 2.33, "net_spin_μB": 0, "structure": "One S lies 1.20 Å sideways from a site of S, with 1 S at 2.15 Å, 1 Ru at 2.34 Å and 1 Mo at 2.59 Å. From it, that site's other neighbours are 1 Mo at 3.39 Å. One Ru lies 0.23 Å along the normal and 0.51 Å sideways from a site of Mo, with 5 S at 2.29 (×2), 2.33 (×2) and 2.41 Å and 4 Mo at 2.83, 3.01 (×2) and 3.39 Å. From it, that site's other neighbours are 1 S at 3.28 Å. Those two sites are 2.42 Å apart."}], "run_times": ["r²SCAN+rVV10 single point in our DFT code (48 atoms): 21 s on 4 vCPUs (Intel Xeon).", "r²SCAN+rVV10 rough relaxations of the search, up to eight in turn, in our DFT code, 19 runs (48 atoms): 59 to 1,549 s each on 4 vCPUs (AMD EPYC 9755).", "relaxations with a learned potential, and not DFT (48 atoms): 9 s on one shared H100.", "r²SCAN+rVV10 single point in our DFT code, 7 runs (108 atoms): 36 to 196 s each on 16 vCPUs (AMD EPYC 9755, Intel Xeon).", "r²SCAN+rVV10 relaxation in our DFT code, 11 runs (108 atoms): 51 to 278 s each on 16 vCPUs (AMD EPYC 9755, Intel Xeon 6975P-C).", "HSE06 single point in our DFT code (108 atoms): 9 s on one H200.", "HSE06 relaxation in our DFT code, 17 runs (108 atoms): 12 to 33 s each on one H100.", "HSE06 search for a lower electronic state in our DFT code, 5 runs (108 atoms): 33 to 126 s each on one H100.", "r²SCAN+rVV10 search for a lower electronic state in our DFT code, 6 runs (108 atoms): 367 to 739 s each on 16 vCPUs (AMD EPYC 9755).", "screened hybrid single point in our DFT code (108 atoms): 485 s on 16 vCPUs (AMD EPYC).", "screened hybrid single point with a search for a lower electronic state in our DFT code, 5 runs (108 atoms): 30 to 113 s each on one H100.", "rev-vdW-DF2 single point in our DFT code (108 atoms): 69 s on 16 vCPUs (Intel Xeon).", "rev-vdW-DF2 relaxation with a search for a lower electronic state in our DFT code, 5 runs (108 atoms): 79 to 329 s each on 16 vCPUs (AMD EPYC 9755).", "r²SCAN+rVV10 spin–orbit single point in our DFT code (108 atoms): 188 s on 32 vCPUs (Intel Xeon).", "r²SCAN+rVV10 spin–orbit single point with a search for a lower electronic state in our DFT code, 5 runs (108 atoms): 16 to 51 s each on one H100."]}